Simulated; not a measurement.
{"formula": "Cu5O2(AsO4)2", "space_group": "P-1", "property": "surface energy and band edges", "of": {"face": "(1 1 1)", "termination": "O, with O at 1.33 Å beneath it as cut"}, "method": {"name": "r²SCAN on a slab", "program": "dft", "known_error": "Magnets with a gap are untested, and on ten faces of other crystals ionisation energies were on average 0.8 eV too low in r²SCAN and 0.4 eV off in HSE06, and up to 1.7 and 1.1 too low."}, "notes": ["The slab was started in the crystal's magnetic order, and no other was tried at the face.", "The band edges are the crystal's own, and leave out the face's states in the gap.", "The moments are sizes, for each element's outermost atoms, however deep those lie. Each is within a sphere whose radius is about 0.4 of its atom's shortest bond, so a change in that bond at the face changes the value by that alone.", "The cut isn't flat, but goes round some atoms.", "The slab's atoms weren't shaken in DFT, so any distortion that orders the orbitals at the face may have been missed. In our tests with a U on six faces whose ions have a choice of orbitals, shaking lowered two surface energies, by 12 and 23%.", "The slab is bare and stoichiometric. A learned potential (PET-OMat) chose its cut and starting positions, from which r²SCAN relaxed it, with its middle held. A reconstruction may have been missed.", "The remaining notes are on the crystal's structure and ground state.", "r²SCAN can choose the wrong magnetic order, or give one to a crystal that really has none."], "caution": "The crystal's structure or ground state is in some doubt; see the notes after the results.", "values": {"surface_energy_J_per_m2": 0.57, "ionisation_energy_eV": 7.38, "electron_affinity_eV": 6.63, "gap_at_face_eV": 0.65, "filled_surface_states_above_valence_top_eV": 0.11, "tensile_surface_stress_averaged_over_directions_N_per_m": 0.4, "outer_atoms_move_out_from_slab_middle_A": {"O": 0.05}, "moment_within_spheres_of_topmost_atoms_μB": {"Cu": 0.62}, "their_moment_within_spheres_in_the_crystal_μB": {"Cu": 0.65}}, "structure": {"cell": {"a": 5.133, "b": 6.236, "c": 6.3, "alpha": 100.51, "beta": 96.12, "gamma": 95.13}, "sites": [["Cu", "1a", 0, 0, 0], ["Cu", "2i", 0.1396, 0.6632, 0.2206], ["Cu", "2i", 0.2586, 0.1238, 0.5563], ["As", "2i", 0.4088, 0.6636, 0.7716], ["O", "2i", 0.0174, 0.9424, 0.2849], ["O", "2i", 0.1962, 0.436, 0.6655], ["O", "2i", 0.2838, 0.3902, 0.1508], ["O", "2i", 0.2924, 0.8079, 0.9912], ["O", "2i", 0.4215, 0.8164, 0.5723]], "relaxed_in": "r²SCAN", "starting_structure": "a calculated one from the Materials Project", "slab": {"atoms": 204, "thickness_A": 17.5, "surface_cell": {"a": 8.42, "b": 16.15, "gamma": 98.4}}}, "ground_state": {"method": "r²SCAN", "program": "dft", "energy_above_hull_meV_per_atom": 15, "magnetic_order": "antiferromagnetic"}, "notes_on_the_results": {"notes": ["HSE06 wasn't run on this slab, and so gives no band edges, but it gives the crystal a gap of 3.08 eV.", "The cut breaks 11.9 Cu–O (2.01 to 2.49 Å) bonds per nm², besides 3.0 Cu–O (2.68 Å) contacts, for the two new faces together.", "The remaining notes are on the crystal's structure and ground state.", "Without a U, the gap in r²SCAN of a compound with moments on an open d shell can be several times too narrow."]}, "run_times": {"this_property": ["The learned potential PET-OMat, first guess at the structure, which DFT may not use (34 atoms): 15 s on 4 vCPUs (Intel Xeon).", "The learned potential PET-OMat, screening and relaxations of candidate slabs, 5 runs: from 9 s (at most 96 atoms) to 18 min (at most 183 atoms, 12 faces) on 16 vCPUs, summing to 31 min.", "r²SCAN relaxation in a fixed cell, 2 runs (12 k-points, spin-polarised, cell with vacuum): 3.8 min (68 atoms, 8 steps) and 6.1 min (102 atoms, 7 steps) on 16 vCPUs (Intel Xeon).", "r²SCAN single point, 3 runs (spin-polarised): from 44 s (34 atoms, 100 k-points) to 2.7 min (68 atoms, 20 k-points, cell with vacuum) on 16 vCPUs, summing to 4.6 min.", "r²SCAN single point (102 atoms, 20 k-points, spin-polarised, cell with vacuum): 10 s on one H100 GPU.", "r²SCAN single point with band energies, 4 runs (spin-polarised): from 16 s (34 atoms, 24 k-points, bands at 1 k-point) to 15 min (204 atoms, 8 k-points, bands at 17 k-points, cell with vacuum) on 16 vCPUs (AMD EPYC), summing to 24 min.", "HSE06 single point with band energies (34 atoms, 24 k-points, bands at 2 k-points, spin-polarised): 68 s on 32 vCPUs (AMD EPYC).", "r²SCAN single point, 7 runs (spin-polarised): from 35 s (68 atoms, 6 k-points, cell with vacuum) to 6.0 min (204 atoms, 8 k-points, cell with vacuum) on 16 vCPUs (AMD EPYC), summing to 16 min.", "HSE06 single point, 2 runs (68 atoms, 6 k-points, spin-polarised, cell with vacuum): 5.8 to 6.8 min each on 16 vCPUs (AMD EPYC).", "r²SCAN relaxation in a fixed cell, 4 runs (spin-polarised, cell with vacuum): from 1.7 min (102 atoms, 9 k-points, 3 steps) to 5.4 min (204 atoms, 6 k-points, 5 steps) on 16 vCPUs (AMD EPYC), summing to 15 min.", "r²SCAN single point with band energies (34 atoms, 60 k-points, bands at 1 k-point, spin-polarised): 28 s on 16 vCPUs (Intel Xeon).", "Together these used 31 vCPU-hours and 10 s of an H100.", "These runs were for 3 cuts of its faces together."]}}